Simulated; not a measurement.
{"formula": "NaPb2CeTe4", "space_group": "P2/m", "property": "a calculation that gave no result", "of": {"calculation": "an absorption spectrum", "settings": {"gap": "HSE06", "wavelength": 589, "thickness": 500}}, "method": {"name": "an absorption spectrum, for the crystal as relaxed in r²SCAN+rVV10", "program": "dft"}, "notes": ["The remaining notes are on the crystal's structure and ground state.", "r²SCAN leaves the 4f electron of trivalent Ce at the Fermi level, which can make an insulator a metal. A partly filled 4f shell has several states in r²SCAN, and a calculation can end in one that is up to 0.1 eV per atom above the lowest.", "The ground state leaves out spin–orbit coupling, which may narrow its gap.", "The ground state's two gaps alone don't show whether spin–orbit coupling has inverted the bands.", "With spin–orbit coupling a gap in r²SCAN+rVV10 is usually too narrow, unless the bands are inverted, so it needn't be nearer the real one than the gap without.", "r²SCAN+rVV10 can choose the wrong magnetic order, or give one to a crystal that really has none."], "caution": "The crystal's structure or ground state is in some doubt; see the notes after the results.", "structure": {"cell": {"a": 7.834, "b": 4.576, "c": 7.972, "beta": 108.85}, "sites": [["Na", "1a", 0, 0, 0], ["Pb", "1f", 0, 0.5, 0.5], ["Pb", "1g", 0.5, 0, 0.5], ["Ce", "1e", 0.5, 0.5, 0], ["Te", "2m", 0.2527, 0, 0.7559], ["Te", "2n", 0.2529, 0.5, 0.2456]], "relaxed_in": "r²SCAN+rVV10", "starting_structure": "a calculated one from the Alexandria database"}, "ground_state": {"method": "r²SCAN+rVV10", "program": "dft", "energy_above_hull_meV_per_atom": 33, "magnetic_order": "ferromagnetic", "kind_of_order_is_decided_in_this_method": false}, "notes_on_the_results": {"notes": ["The electrons settled in another state when the spectrum was calculated.", "The remaining notes are on the crystal's structure and ground state.", "The magnetic order is undecided, since the lowest states are too close to rank with confidence.", "The magnetic order is in doubt, since the runs that ranked the orders may have filled the orbitals differently.", "Beside the open 4f shell of trivalent Ce, the gap in r²SCAN+rVV10 usually opens at the 4f levels, and one of this size was typically a third of HSE06's in our tests."]}, "run_times": {"this_calculation": ["r²SCAN+rVV10 single point with independent-particle optics (8 atoms, 128 k-points, 59 empty bands, k·p interpolation between the k-points, spin-polarised): 14 min on 16 vCPUs (AMD EPYC)."]}}